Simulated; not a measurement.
{"formula": "LiFePO4", "space_group": "Pnma", "property": "relaxed structure and ground state", "method": {"name": "r²SCAN0", "program": "dft", "in_general": "The crystal is relaxed with density functional theory in a plane-wave PAW code, using r²SCAN0, a hybrid of r²SCAN with a quarter of exact exchange, with spin. DFT starts from a learned potential's guess (PET-MAD or PET-OMat) where that lies near the starting structure, and from the starting structure too where the guess goes far. A few collinear magnetic orders are tried wherever a moment survives, and the relaxation keeps the starting symmetry unless such an order lowers it. All this is at 0 K, for perfectly ordered crystals, without zero-point energy, spin–orbit coupling, a Hubbard U or long-range dispersion forces. Here r²SCAN relaxes each crystal first and searches its magnetic orders. r²SCAN0 then relaxes it again on a coarser k-mesh, and its energy is corrected to the usual mesh by the change that r²SCAN shows between the two. In HSE06, where we tested it, that leaves an error of about 2 meV per atom in an insulator, and up to 20 in a metal. Where both functionals give a crystal no moments and a gap of over 0.15 eV, and r²SCAN shows that the coarser mesh displaces its structure, that is corrected in the same way."}, "structure": {"cell": {"a": 10.254, "b": 5.971, "c": 4.653}, "sites": [["Li", "4a", 0, 0, 0], ["Fe", "4c", 0.2187, 0.25, 0.4726], ["P", "4c", 0.406, 0.25, 0.9173], ["O", "4c", 0.0437, 0.25, 0.7089], ["O", "4c", 0.4048, 0.25, 0.2424], ["O", "8d", 0.1652, 0.5463, 0.2855]], "relaxed_in": "r²SCAN0", "starting_structure": "a measured one from the Crystallography Open Database", "before_relaxation": {"space_group": "Pnma", "cell": {"a": 10.336, "b": 6.006, "c": 4.693}, "sites": [["Li", "4a", 0, 0, 0], ["Fe", "4c", 0.2178, 0.25, 0.4749], ["P", "4c", 0.4051, 0.25, 0.9184], ["O", "4c", 0.0426, 0.25, 0.7055], ["O", "4c", 0.4029, 0.25, 0.2431], ["O", "8d", 0.1657, 0.5468, 0.285]]}}, "values": {"volume_Å3_per_atom": 10.18, "density_g_per_cm3": 3.68, "formation_energy_eV_per_atom": -2.463, "band_gap_eV": 5.4, "least_direct_gap_eV": 5.43, "magnetic_order": "antiferromagnetic", "net_spin_moment_μB_per_formula_unit": 0.0, "largest_atomic_spin_moment_μB": 3.49}, "measured": ["Measured at 293 K: a = 10.336 Å, b = 6.006 Å and c = 4.693 Å (Janssen et al., Chemistry of Materials, 2013; COD 4001845). The relaxed volume is 2.2% smaller. In the measured cell, the relaxed fractional coordinates put every atom within 0.02 Å of its measured place."], "notes_on_the_results": {"notes": ["Relaxed LiFePO₄: space group Pnma, 28 atoms in the primitive cell, 10.18 Å³ per atom, 3.68 g/cm³", "Neighbours: Li has 6 O (2 at 2.06, 2 at 2.15 and 2 at 2.17 Å) [LiO₆ octahedron, angles 71 to 109°]. Fe has 6 O at 2.05 to 2.24 Å [FeO₆ octahedron, angles 66 to 120°]. P has 4 O (1 at 1.51, 1 at 1.53 and 2 at 1.55 Å). O1 has 1 P at 1.53 Å, 2 Li at 2.06 Å and 1 Fe at 2.11 Å. O2 has 1 P at 1.51 Å, 2 Li at 2.15 Å and 1 Fe at 2.19 Å. O3 has 1 P at 1.55 Å, 2 Fe at 2.05 and 2.24 Å and 1 Li at 2.17 Å. The shortest Li–Li distance is 2.99 Å, Li–Fe 3.25 Å and Fe–Fe 3.84 Å.", "Formation energy: −2.463 eV per atom, from bcc Li (space group Im-3m), ferromagnetic bcc Fe (space group Im-3m), black P (space group Cmce; measured enthalpies usually start from red P or else from white P, which lies higher) and O₂ molecules.", "Magnetism: antiferromagnetic, with no net moment. Spins are opposed in all of the Fe–Fe pairs at 3.84 Å and in none at 4.65 Å. The spins form alternating (010) layers, 3.0 Å apart. The moments within atomic spheres, whose radii are about 0.4 of each atom's shortest bond and so grow with it, are Fe ±3.49 μB. r²SCAN searched the magnetic orders from 14 collinear starts, and its best with opposed spins was then relaxed in r²SCAN0, as were parallel spins. In r²SCAN0 it lies 10.4 meV per Fe below them. In r²SCAN itself, the best order with opposed spins lies 20 meV per Fe below parallel spins.", "r²SCAN had relaxed the crystal to 10.29 Å³ per atom.", "Band gap (r²SCAN0): 5.40 eV, indirect, from the zone-boundary point k = (0, 0.5, 0.5) to Γ. The least direct gap is 5.43 eV, at Γ. On this structure r²SCAN's gap is 1.34 eV, from the zone-boundary point k = (0, 0.5, 0.5) to a point near k = (0, 0, 0.24), and its least direct gap is 1.36 eV. Here k is in the reciprocal axes of the conventional cell."]}, "run_times": {"this_calculation": ["The learned potential PET-OMat, first guess at the structure, which DFT may not use (28 atoms): 9 s on 4 vCPUs (Intel Xeon).", "r²SCAN single point, 13 runs (28 atoms): from 8 s (24 k-points, light settings) to 83 s (16 k-points, spin-polarised) on 4 vCPUs, summing to 7.8 min.", "r²SCAN single point, 12 runs (spin-polarised): from 12 s to 55 s (both of those: 56 atoms, 12 k-points, light settings) on 16 vCPUs, summing to 5.0 min.", "r²SCAN relaxation (28 atoms, 36 k-points, spin-polarised, 8 steps): 49 s on 16 vCPUs (AMD EPYC).", "r²SCAN0 single point, 4 runs (28 atoms, 16 k-points, spin-polarised): 2.2 to 7.2 min each on 16 vCPUs, summing to 18 min.", "PBEsol+U single point, 4 runs (28 atoms, 12 k-points, spin-polarised): 13 to 76 s each on 4 vCPUs, summing to 2.7 min.", "PBEsol+U search for the lowest filling of the orbitals, 2 runs (28 atoms, 12 k-points, spin-polarised, light settings): 46 to 84 s each on 4 vCPUs.", "r²SCAN0 relaxation, 2 runs (28 atoms, 16 k-points, spin-polarised, 6 steps): 9.6 to 15 min each on 16 vCPUs (AMD EPYC).", "r²SCAN single point with band energies, 2 runs (28 atoms, 140 k-points, spin-polarised): 1.8 min (bands at 20 k-points) and 2.1 min (bands at 74 k-points) on 16 vCPUs (Intel Xeon).", "r²SCAN0 single point with band energies (28 atoms, 30 k-points, bands at 4 k-points, spin-polarised): 3.8 min on 16 vCPUs (AMD EPYC).", "Together these used 16 vCPU-hours."]}}